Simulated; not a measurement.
{"formula": "Ho2Al3Ge4", "space_group": "Cmce", "property": "plasma frequency and Fermi velocity", "method": {"name": "r²SCAN", "program": "Our DFT code and BoltzTraP2 26.3.1", "known_error": "In our tests on 28 metals, its plasma frequencies missed the measured ones by 13% in the median and were mostly too high, most of all in the magnets Fe and FeSn, at 1.7 and 2.6 times the measured."}, "notes": ["BoltzTraP2 interpolated the bands from 1918 irreducible k-points. The sums over the Fermi surface are at 300 K, without spin–orbit coupling. The plasma frequency is Drude's, unscreened. All electrons are taken to have one mean free path λ, which isn't calculated. Correlations that make electrons heavier are left out.", "The remaining notes are on the crystal's structure and ground state.", "Ho is calculated as trivalent, with its 4f electrons held in the core, so their moment and levels are left out. Its PAW file is pslibrary's, regenerated with an added f projector that was set by agreement with VASP."], "values": {"plasma_frequency_eV": 3.64, "rms_fermi_velocity_1e5_m_per_s": 6.55, "resistivity_times_mean_free_path_1e-16_ohm_m2": 27.7, "lowest_plasma_frequency_eV": 1.81, "highest_plasma_frequency_eV": 5.17, "resistivity_times_mean_free_path_along_best_axis_1e-16_ohm_m2": 17.0, "resistivity_times_mean_free_path_along_worst_axis_1e-16_ohm_m2": 73.4}, "structure": {"cell": {"a": 6.004, "b": 14.591, "c": 7.801}, "sites": [["Ho", "8f", 0, 0.1144, 0.4191], ["Al", "4a", 0, 0, 0], ["Al", "8e", 0.25, 0.2845, 0.25], ["Ge", "8e", 0.25, 0.4559, 0.25], ["Ge", "8f", 0, 0.1865, 0.0547]], "relaxed_in": "r²SCAN", "starting_structure": "a calculated one from the Materials Project"}, "ground_state": {"method": "r²SCAN", "program": "our DFT code", "energy_above_hull_meV_per_atom": 59, "magnetic_order_without_4f_moments": "none"}, "notes_on_the_results": {"notes": ["The plasma frequency is 5.17 eV along a, 3.11 along c and 1.81 along b, with a root mean square of 3.64. On their own k-mesh, these sums have 0.22 states per eV and atom at the Fermi level.", "The resistivity times λ is 17.0 × 10⁻¹⁶ Ω m² along a, 27.9 along c and 73.4 along b, with a harmonic mean of 27.7."]}, "run_times": {"this_property": ["Our DFT code, r²SCAN single point with band energies, 10 runs (18 atoms, 160 k-points): from 14 s (bands at 51 k-points) to 73 s (bands at 959 k-points) on 16 vCPUs (AMD EPYC), summing to 6.3 min.", "BoltzTraP2, band interpolation and Boltzmann transport, 5 runs (18 atoms, 8 bands): from 4 s (280 irreducible k-points) to 30 s (1,918 irreducible k-points) on 4 vCPUs (AMD EPYC), summing to 53 s.", "Together these used 1.8 vCPU-hours."]}}